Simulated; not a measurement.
{"what": "The passage of one Ir atom through monolayer 1T-PtSe₂ with one Se vacancy in the upper face.", "series": ["Metals through monolayer 1T-PtSe₂ with one Se vacancy in the upper face (the metal changes)", "Ir through openings in monolayer 1T-PtSe₂ (the opening changes)", "Ir through sheets with one chalcogen vacancy in the upper face (the sheet changes)"], "method": "Plane-wave PAW DFT in our DFT code, with a smooth cutoff about 570 eV, Gaussian smearing of 0.01 eV, a dipole correction and a search for lower electronic states at each minimum and top. Structures, and every value that names no other method, are from r²SCAN+rVV10 on Γ alone, at its own lattice constant. The values of HSE06+rVV10, rev-vdW-DF2, RPBE are single points at those structures, and not their own minima or saddles. HSE06's rVV10 has our DFT code's own fitted damping. RPBE has no dispersion. Each value under energies includes the change that r²SCAN+rVV10 gave on a Γ-centred 3×3 k-mesh. The periodic cell is neutral, with one guest, and the sheet free-standing, with no substrate, metal film or field. Energies are static, with no zero-point or thermal terms, and with collinear spin and no spin–orbit coupling.", "search": "The learned potential PET-MAD-S 1.6 proposed the structures: it dropped the atom on up to ten spots of each face (or of one, where they're alike) and put it at 16 random places in the sheet, all within 2.7 Å of the defect's middle, and relaxed 12 ways through, of which 1 had its minima relaxed in DFT. The minima and tops given here were then relaxed in r²SCAN+rVV10, with every atom free and the cell fixed, the tops by a climbing elastic band. The atom was also dropped into the widest channel in r²SCAN+rVV10 itself. The path is the lowest over all those hops, which may be joined through copies by symmetry. Hops that looked far lower than the highest weren't climbed. No path was tried on which the atom stays behind in place of one of the sheet's, so a lower route may exist.", "lab_check": "The barriers are unchecked, as we found no measured one for a metal's passage through a known opening. Against related measurements, mostly on supported sheets or bulk crystals, r²SCAN+rVV10 missed two of our marks. Taking a top under the free atom's energy plus 0.3 eV as passable, it gave 4 of 5 reported outcomes (3 of them inferred with DFT's help), but not the only one that was blocked, Au at bilayer silica. For K on graphene it gave a binding 46% (0.46 eV) stronger, and a height just over 7% lower, than those on graphite, against marks of 25% and 7%. It met our marks on 6 bond lengths in graphene's holes (1.2% off on average; 4 are EXAFS fits of N-doped carbon powders) and on adatoms' sites and magnetism (5 of 6 right, but not Co's site).", "known_errors": "The search can miss a lower path or minimum. A second one, with other random starts and twice the effort, moved 5 of 58 random cases' barriers by over 0.1 eV: one down by 0.4 eV (53%), and four up by 8 to 14%. Another learned potential led DFT to a barrier over 0.1 eV lower in 2 of 27 (by 4 to 5%), and to such a deeper minimum in 1 of 28 (by 7% of its binding). Cells about twice as large moved 10 barriers by 0.05 eV on average (1.5% of their mean, but 45% of the smallest), and their binding energies by up to 7%, though the cases that depend most on the k-mesh weren't among them. In 4 cases VASP, on the same structures, differed by up to 0.02 eV in the barrier (at most 8%) and up to 0.13 eV in the binding energy (29% of that one).", "definitions": "A minimum counts if the guest has pulled none of the sheet's atoms from its place and lies within 3.5 Å of the defect's axis, or else only where no other was found. A landing is the lowest such one that an atom dropped from that side relaxed into, which can lie within the sheet, or at which the proposed paths stopped at over 1.8 Å from the middle on that side, if the way from there has the same top. A barrier is the path's top over that landing, so it leaves out the energy to get away again afterwards. The binding energy is the free atom's and the empty sheet's, less that of the deepest minimum that counts, which needn't lie on the path. A height is over the sheet's middle plane, as that lies about the atom. The solid metal is fcc Ir.", "doubts": ["Some of these results are doubtful; see the notes after them."], "empty_sheet": {"cell": "Pt16Se31", "unstrained_lattice_constant_A": 3.684, "faces_are_alike": false, "widest_straight_channel_radius_to_the_nuclei_A": 2.09, "cell_moment_muB": {"r²SCAN+rVV10": 0.0, "HSE06+rVV10": 0.0, "rev-vdW-DF2": 0.0, "RPBE": 0.0}, "highest_filled_and_lowest_empty_level_from_the_upper_vacuum_eV": {"r²SCAN+rVV10": [-5.75, -4.65], "HSE06+rVV10": [-5.93, -4.52]}, "about": "This is the lowest form that was found from starts near the plain cut. One whose atoms have hopped to other sites could be lower.", "largest_move_as_the_opening_relaxed_A": 0.09}, "free_atom_moment_muB": {"r²SCAN+rVV10": 3.0, "HSE06+rVV10": 3.0, "rev-vdW-DF2": 3.0, "RPBE": 3.0}, "outcome": "On the way from below the atom meets a trap, out of which it has to climb about 0.8 eV in r²SCAN+rVV10, more than the barrier from that side. In r²SCAN+rVV10 the cell's moment is 1 μB at the upper landing and 3 at the top, so the barrier assumes that the spin changes freely on the way.", "energies": {"barrier_from_above_eV": {"r²SCAN+rVV10": 3.31, "HSE06+rVV10": 3.47, "rev-vdW-DF2": 2.87, "RPBE": 2.56}, "barrier_from_below_eV": {"r²SCAN+rVV10": 0.48, "HSE06+rVV10": 0.58, "rev-vdW-DF2": 0.42, "RPBE": 0.47}, "binding_energy_eV": {"r²SCAN+rVV10": 5.72, "HSE06+rVV10": 5.59, "rev-vdW-DF2": 5.6, "RPBE": 4.43}, "top_over_the_free_atom_eV": {"r²SCAN+rVV10": -2.41, "HSE06+rVV10": -2.12, "rev-vdW-DF2": -2.73, "RPBE": -1.87}, "deepest_minimum_over_the_solid_metal_eV": {"r²SCAN+rVV10": 1.87}, "top_over_the_solid_metal_eV": {"r²SCAN+rVV10": 5.17}}, "agreement": {"barrier_from_above": "The 4 functionals span 0.91 eV (27% of r²SCAN+rVV10's value), and agree on the sign.", "binding_energy": "The 4 functionals span 1.29 eV (23% of r²SCAN+rVV10's value), and agree on the sign.", "top_over_the_free_atom": "The 4 functionals span 0.86 eV (36% of r²SCAN+rVV10's value), and agree on the sign."}, "rates": {"about": "log₁₀ of the passages a second of an atom at the upper landing, by Arrhenius's law with an assumed, and not calculated, attempt frequency of 10¹³ per second. It leaves out getting away on the far side, and the atom's leaving by easier ways.", "at_100_C": {"r²SCAN+rVV10": -31.7, "HSE06+rVV10": -33.9, "rev-vdW-DF2": -25.8, "RPBE": -21.6, "spread_in_decades": 12.3}, "at_400_C": {"r²SCAN+rVV10": -11.8, "HSE06+rVV10": -13.0, "rev-vdW-DF2": -8.5, "RPBE": -6.2, "spread_in_decades": 6.8}}, "landing_from_above": {"height_A": 1.3, "nearest_neighbours_A": {"Pt": [2.52, 2.52, 2.52]}, "guest_hirshfeld_moment_muB": 1.0, "guest_bader_charge_e": 0.13, "largest_move_of_a_sheet_atom_A": 0.06, "cell_moment_muB": {"r²SCAN+rVV10": 1.0, "HSE06+rVV10": 1.0, "rev-vdW-DF2": 1.0, "RPBE": 1.0}, "highest_filled_and_lowest_empty_level_from_the_upper_vacuum_eV": {"r²SCAN+rVV10": [-5.68, -4.79], "HSE06+rVV10": [-6.06, -4.22]}}, "landing_from_below": {"height_A": -2.84, "nearest_neighbours_A": {"Se": [2.43, 2.43, 2.44]}, "guest_hirshfeld_moment_muB": 1.07, "guest_bader_charge_e": 0.05, "largest_move_of_a_sheet_atom_A": 0.21, "cell_moment_muB": {"r²SCAN+rVV10": 3.0, "HSE06+rVV10": 3.0, "rev-vdW-DF2": 3.0, "RPBE": 3.0}, "about_the_moments": "On the finer k-mesh r²SCAN+rVV10 gives the cell 1.22 μB, so these moments, and the splitting of any levels, come partly from the coarser one.", "highest_filled_and_lowest_empty_level_from_the_upper_vacuum_eV": {"r²SCAN+rVV10": [-5.45, -4.83], "HSE06+rVV10": [-5.7, -4.66]}}, "top_of_the_path": {"height_A": -2.46, "nearest_neighbours_A": {"Se": [2.37, 2.38, 2.44], "Pt": [2.84]}, "guest_hirshfeld_moment_muB": 1.29, "guest_bader_charge_e": 0.06, "largest_move_of_a_sheet_atom_A": 0.45, "cell_moment_muB": {"r²SCAN+rVV10": 3.0, "HSE06+rVV10": 3.0, "rev-vdW-DF2": 3.0, "RPBE": 3.0}, "about_the_moments": "On the finer k-mesh r²SCAN+rVV10 gives the cell 1.0 μB, so these moments, and the splitting of any levels, come partly from the coarser one.", "highest_filled_and_lowest_empty_level_from_the_upper_vacuum_eV": {"r²SCAN+rVV10": [-5.34, -4.89], "HSE06+rVV10": [-5.59, -4.75]}, "energy_of_bending_the_sheet_alone_eV": 1.39}, "path": {"about": "From above to below, in r²SCAN+rVV10, without the finer mesh. Energies count from the landing from above, and the images' include the smearing's entropy.", "steps": [{"minimum_eV": 0.0, "height_A": 1.3, "nearest_neighbours_A": {"Pt": [2.52, 2.52, 2.52]}}, {"hop": "climbed", "top_eV": 2.02, "images_height_A": [1.3, -0.1, -0.56, -0.43, -0.0], "images_eV": [0.0, 2.02, 1.42, 1.57, 1.27], "images_cell_moment_muB": [1.0, 1.0, 1.0, 1.0, 1.0], "its_dips_relaxed": [{"minimum_eV": 1.4, "height_A": -0.59, "nearest_neighbours_A": {"Se": [2.38, 2.41, 2.6], "Pt": [2.45, 2.59, 2.67]}}]}, {"minimum_eV": 1.27, "height_A": -0.0, "nearest_neighbours_A": {"Se": [2.4, 2.41], "Pt": [2.48, 2.65, 2.65]}}, {"hop": "climbed", "top_eV": 3.05, "images_height_A": [-0.0, -0.6, -0.67, -1.15, -1.41, -1.87, -2.46, -2.84], "images_eV": [1.27, 1.49, 1.42, 1.71, 1.67, 2.06, 3.05, 2.73], "images_cell_moment_muB": [1.0, 1.0, 1.0, 1.0, 1.0, 1.0, 3.0, 3.0], "its_dips_relaxed": [{"minimum_eV": 1.4, "height_A": -0.59, "nearest_neighbours_A": {"Se": [2.38, 2.41, 2.6], "Pt": [2.44, 2.59, 2.67]}}]}, {"minimum_eV": 2.73, "height_A": -2.84, "nearest_neighbours_A": {"Se": [2.43, 2.43, 2.44]}}], "crosses_this_far_from_the_axis_A": 0.7}, "structures": {"about": "Cartesian positions in Å, from r²SCAN+rVV10, of the guest and of 24 of the sheet's atoms about its way.", "cell": [[14.737, 0.0, 0.0], [-7.368, 12.763, 0.0], [0.0, 0.0, 17.0]], "empty": ["Pt -1.81 1.04 -0.08", "Se -1.84 -1.06 -1.37", "Se -1.80 3.12 1.31", "Se -3.71 2.14 -1.32", "Pt 0.00 -2.09 -0.08", "Se 1.81 -3.12 1.31", "Se 0.00 -4.29 -1.31", "Pt 1.81 1.04 -0.08", "Se 3.61 0.00 1.31", "Se 1.84 -1.06 -1.37", "Pt 0.00 4.24 -0.02", "Se 1.80 3.13 1.31", "Se 0.00 2.12 -1.37", "Se -1.85 5.31 -1.32", "Pt 3.67 -2.12 -0.02", "Se 3.67 -4.26 -1.32", "Pt 5.50 1.06 0.03", "Se 5.52 -1.05 -1.32", "Pt 3.67 4.24 0.03", "Se 3.71 2.14 -1.32", "Se 1.85 5.31 -1.32", "Se -3.61 0.00 1.31", "Pt -3.67 -2.12 -0.02", "Se -1.81 -3.12 1.31"], "landing_from_above": ["Ir 0.00 0.00 1.25", "Pt -1.85 1.07 -0.08", "Se -1.85 -1.07 -1.38", "Se -1.81 3.14 1.31", "Se -3.75 2.16 -1.36", "Pt 0.00 -2.14 -0.08", "Se 1.81 -3.14 1.31", "Se 0.00 -4.33 -1.36", "Pt 1.85 1.07 -0.08", "Se 3.63 0.00 1.31", "Se 1.85 -1.07 -1.38", "Pt 0.00 4.25 -0.01", "Se 1.81 3.14 1.31", "Se 0.00 2.14 -1.38", "Se -1.85 5.32 -1.31", "Pt 3.68 -2.12 -0.01", "Se 3.68 -4.26 -1.31", "Pt 5.52 1.06 0.02", "Se 5.53 -1.06 -1.31", "Pt 3.68 4.25 0.02", "Se 3.75 2.16 -1.36", "Se 1.85 5.32 -1.31", "Se -3.63 0.00 1.31", "Pt -3.68 -2.12 -0.01", "Se -1.81 -3.14 1.31"], "landing_from_below": ["Ir 0.00 0.00 -2.95", "Pt -1.80 1.04 -0.11", "Se -1.70 -0.98 -1.52", "Se -1.80 3.11 1.29", "Se -3.72 2.15 -1.33", "Pt 0.00 -2.08 -0.12", "Se 1.79 -3.11 1.29", "Se 0.00 -4.30 -1.33", "Pt 1.80 1.04 -0.11", "Se 3.59 0.00 1.29", "Se 1.70 -0.98 -1.52", "Pt 0.00 4.26 0.01", "Se 1.80 3.11 1.29", "Se 0.00 1.96 -1.51", "Se -1.84 5.32 -1.30", "Pt 3.69 -2.13 0.01", "Se 3.69 -4.25 -1.30", "Pt 5.50 1.06 0.03", "Se 5.53 -1.07 -1.29", "Pt 3.67 4.23 0.03", "Se 3.72 2.15 -1.33", "Se 1.84 5.32 -1.30", "Se -3.59 0.00 1.29", "Pt -3.69 -2.13 0.01", "Se -1.80 -3.11 1.29"], "top_of_the_path": ["Ir 0.38 0.26 -2.66", "Pt -1.84 1.09 -0.16", "Se -1.53 -0.88 -1.66", "Se -1.82 3.11 1.32", "Se -3.77 2.17 -1.32", "Pt 0.03 -2.12 -0.16", "Se 1.78 -3.12 1.33", "Se 0.00 -4.34 -1.32", "Pt 1.80 1.00 -0.32", "Se 3.51 0.06 1.22", "Se 1.85 -1.27 -1.59", "Pt 0.01 4.25 0.04", "Se 1.80 3.00 1.20", "Se -0.25 2.29 -1.61", "Se -1.84 5.33 -1.26", "Pt 3.71 -2.12 0.08", "Se 3.70 -4.24 -1.25", "Pt 5.50 1.06 0.03", "Se 5.54 -1.09 -1.26", "Pt 3.67 4.22 0.02", "Se 3.77 2.17 -1.40", "Se 1.83 5.33 -1.28", "Se -3.56 0.00 1.28", "Pt -3.68 -2.13 0.04", "Se -1.77 -3.08 1.28"]}, "notes_on_the_results": {"doubts": ["The finer k-mesh moved r²SCAN+rVV10's barrier from 3.06 to 3.31 eV, so it probably depends on the cell's size too."]}, "run_times": ["relaxation with r²SCAN+rVV10 in our DFT code (3 atoms): 9 s on 8 vCPUs (AMD EPYC).", "starting structures, relaxed by the learned potential PET-MAD-S 1.6 (47 atoms): 26 s on 4 vCPUs (AMD EPYC).", "r²SCAN+rVV10 relaxations in our DFT code, with searches for lower electronic states, 23 runs (47 to 48 atoms): 102 to 658 s each on 16 vCPUs (AMD EPYC).", "a search for resting places and paths, by the learned potential PET-MAD-S 1.6 (48 atoms): 944 s on 8 vCPUs (AMD EPYC).", "r²SCAN+rVV10 climbing elastic band in our DFT code, with a search for lower electronic states at its top, 2 runs (48 atoms): 1,554 to 1,719 s each on 16 vCPUs (AMD EPYC).", "single points in our DFT code, with searches for lower electronic states, by r²SCAN+rVV10, rev-vdW-DF2, RPBE, 5 runs (1 to 48 atoms): 139 to 2,331 s each on 16 vCPUs (AMD EPYC).", "HSE06+rVV10 single point in our DFT code, started from r²SCAN+rVV10's, with searches for lower electronic states, 5 runs (1 to 48 atoms): 29 to 51 s each on one H200.", "single points in our DFT code, with searches for lower electronic states, by r²SCAN+rVV10 (47 atoms): 164 s on 16 vCPUs (AMD EPYC).", "r²SCAN+rVV10 relaxation of the solid metal in our DFT code (1 atoms): 9 s on 8 vCPUs (AMD EPYC)."]}